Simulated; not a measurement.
{"formula": "C2H8NO5P", "space_group": "P2_1/c", "property": "spin–orbit splittings at the band edges", "method": {"name": "r²SCAN with spin–orbit coupling", "program": "dft", "known_error": "In our tests on 11 semiconductors with no atom heavier than tellurium, r²SCAN's split-off energies were typically 5% under the measured ones (in Carrier and Wei, arXiv:cond-mat/0403409), while its gaps are usually too narrow, and its spin splittings have had only one test against measurement (Sakano et al., arXiv:1205.3005)."}, "notes": ["The bands, and so the gap, were made self-consistent with spin–orbit coupling, with no atom moved.", "The crystal has an inversion, which with time reversal keeps every level twofold, so no band's spins are split.", "Coordinates of k are in the reciprocal axes of the conventional cell.", "The remaining notes are on the crystal's structure and ground state.", "In a crystal of molecules, the gap in r²SCAN+rVV10 was typically 35 to 45% narrower than by G₀W₀ in our tests."], "values": {"r²SCAN_gap_without_the_coupling_eV": 5.68, "r²SCAN_gap_with_the_coupling_eV": 5.68, "valence_top_at": "near k = (0.21, 0, 0.37)", "conduction_bottom_at": "zone-boundary point k = (0.5, 0, 0)", "valence_spin_splitting_meV": 0, "valence_spin_splitting_coefficient_α_eV_Å": 0, "conduction_spin_splitting_meV": 0, "conduction_spin_splitting_coefficient_α_eV_Å": 0}, "structure": {"cell": {"a": 7.041, "b": 9.86, "c": 8.816, "beta": 100.4}, "sites": [["C", "4e", 0.1562, 0.1747, 0.4746], ["C", "4e", 0.1802, 0.1854, 0.0413], ["H", "4e", 0.0318, 0.5592, 0.1534], ["H", "4e", 0.0485, 0.1514, 0.0783], ["H", "4e", 0.1793, 0.6491, 0.7697], ["H", "4e", 0.2885, 0.7422, 0.4042], ["H", "4e", 0.3005, 0.1837, 0.1386], ["H", "4e", 0.3006, 0.5854, 0.93], ["H", "4e", 0.4242, 0.6583, 0.8092], ["H", "4e", 0.4587, 0.5969, 0.5823], ["P", "4e", 0.2293, 0.0645, 0.8976], ["O", "4e", 0.0228, 0.6484, 0.0942], ["O", "4e", 0.0644, 0.0655, 0.7631], ["O", "4e", 0.273, 0.5714, 0.4773], ["O", "4e", 0.2914, 0.0962, 0.4786], ["O", "4e", 0.4164, 0.1199, 0.8424], ["N", "4e", 0.2997, 0.6645, 0.8535]], "relaxed_in": "r²SCAN+rVV10", "starting_structure": "a measured one from the Crystallography Open Database"}, "ground_state": {"method": "r²SCAN+rVV10", "program": "dft", "energy_above_hull_meV_per_atom": 91, "magnetic_order": "none"}, "notes_on_the_results": {"notes": ["Without the coupling, neither edge is a threefold level that lies clear of the other bands, so no split-off energy is given.", "The remaining notes are on the crystal's structure and ground state.", "Its volume ends 6% smaller than in the measured structure from which it began. The calculation leaves out thermal and zero-point expansion."]}, "run_times": {"this_property": ["r²SCAN single point, 2 runs (68 atoms): 6 s (20 k-points) and 14 s (72 k-points) on 16 vCPUs (AMD EPYC).", "r²SCAN single point with band energies, 3 runs (68 atoms, 20 k-points): from 15 s (bands at 26 k-points) to 37 s (bands at 69 k-points) on 16 vCPUs (Intel Xeon), summing to 70 s.", "r²SCAN+SOC single point with band energies (68 atoms, 20 k-points, with a search for the band edges over many further k-points): 25 s on 16 vCPUs (AMD EPYC).", "Together these used 31 vCPU-minutes."]}}